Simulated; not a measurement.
{"material": "amorphous Si₆₉Al₁₃Mg₁₀B₈ oxynitride with 7% N", "family": "silicate glasses and oxynitrides", "design": {"base": "Si", "second": "Al", "second_percent": 13, "third": "B", "third_percent": 8, "fourth": "Mg", "fourth_percent": 10, "nitrogen": 7}, "nominal_atomic_percent": {"Al": 4.75, "B": 2.93, "Mg": 3.66, "N": 4.44, "O": 58.99, "Si": 25.23}, "method": "One cell of this glass, which learned potentials quenched from the melt and DFT then relaxed. One cell's values scatter about the glass's. Springs kept the hot anions from pairing. So fast a quench leaves more disorder than a real glass has, and the composition may really crystallise or unmix. VASP then calculated the cells in r²SCAN+rVV10 at one k-point, without spin. A cell counts as relaxed if no force is over 0.15 eV/Å. A learned potential proposes how the ions follow a strain or a field, and directions in which it slides are pinned. That can leave one cell's modulus a fifth too high. The moduli are Voigt's averages, an upper bound. Neighbours are counted within 1.32 times the cation's usual distance to its three nearest anions, and their means are over the cations. The mean bond length averages each kind of bond's median. The formation energy is from the elements' crystals and molecules, whose runs had their own cutoff and k-meshes, with no correction. The electrons' responses are plain r²SCAN's. The spectrum is of independent electrons on a finer mesh, with the empty bands raised by HSE06's shift. Tauc's line is fitted where α is 30,000 to 200,000 per cm, and no gap is given where it ends well below the cells' lowest transitions. The index is at 633 nm, from ε∞ in a finite field, with that spectrum's dispersion.", "check_against_measurements": {"summary": "Against measurements on dense films and bulk glasses of oxides and oxynitrides, this method's mean error, and its root-mean-square error in a change, were: density 1% low and 5% (45 cases); Young's modulus 18% low and 21% (29 cases); index 1% high and 3% (34 cases); dielectric constant κ 3% low and 37% (76 cases); Tauc gap 13% low and 23% (31 cases, and 1 with no value). Over amorphous materials of all sorts, they were 1% high and 2% for 50 bond lengths, and 1% high and 13% for 53 coordination numbers. No formation energy or thermal conductivity was compared.", "properties": {"density": {"bar": "met", "least_change_taken_as_resolved": "12%"}, "Young's modulus": {"bar": "missed, with an error in a change of 21% (23% among films), against a bar of 11% and 64% for predicting no change", "least_change_taken_as_resolved": "26%"}, "refractive index": {"bar": "missed, with an error in a change of 4.1% among films, against a bar of 3.5% and 19% for predicting no change", "least_change_taken_as_resolved": "7%"}, "dielectric constant κ": {"bar": "missed, with an error in a change of 37% (45% among films), against a bar of 15% and 90% for predicting no change", "least_change_taken_as_resolved": "57%"}, "Tauc gap": {"bar": "missed, with an error in a change of 23%, against a bar of 9% and 39% for predicting no change", "least_change_taken_as_resolved": "26%"}, "mean bond length": {"bar": "missed, with an error in a change of 2.7% among films, against a bar of 2% and 22% for predicting no change", "least_change_taken_as_resolved": "4%"}, "mean coordination number": {"bar": "missed, with an error in a change of 13% (15% among films), against a bar of 10% and 69% for predicting no change", "least_change_taken_as_resolved": "17%"}}}, "atoms_in_the_cell": {"Al": 5, "B": 3, "Mg": 4, "N": 4, "O": 60, "Si": 25}, "density_g_per_cm3": 2.446, "youngs_modulus_gpa": 75.026, "mean_coordination": 4.0, "mean_bond_length_angstrom": 1.693, "formation_energy_ev_per_atom": -2.815, "static_dielectric_constant": 4.911, "refractive_index": 1.543, "tauc_gap_ev": 6.545, "bulk_modulus_gpa": 46.406, "shear_modulus_gpa": 30.485, "electronic_dielectric_constant": 2.349, "hse06_gap_between_levels_at_gamma_ev": 4.937, "failures": [], "structure_from_the_learned_potential": {"cubic_cell_side_angstrom": 11.067, "positions_angstrom": {"Al": [[6.027, 5.136, 3.608], [1.668, 2.668, 3.512], [4.077, 2.765, 10.679], [1.211, 8.434, 2.578], [9.519, 4.344, 0.394]], "B": [[6.696, 4.117, 6.254], [8.636, 1.543, 1.162], [7.708, 5.944, 10.436]], "Mg": [[2.829, 4.548, 8.894], [7.762, 7.237, 2.212], [6.948, 10.881, 2.748], [3.635, 4.224, 5.289]], "N": [[6.391, 5.359, 10.209], [7.672, 1.187, 4.501], [3.262, 10.971, 3.683], [5.104, 0.623, 5.532]], "O": [[2.481, 4.365, 6.94], [1.32, 6.948, 3.401], [1.48, 9.53, 5.086], [0.625, 1.668, 10.588], [8.909, 5.312, 1.755], [2.04, 10.937, 9.24], [1.404, 8.433, 7.576], [9.37, 0.397, 1.476], [4.502, 7.167, 0.051], [8.876, 5.385, 10.179], [7.471, 0.161, 9.039], [10.898, 3.986, 7.375], [9.094, 2.663, 0.632], [6.1, 8.992, 8.18], [4.374, 5.803, 4.132], [2.703, 9.008, 1.985], [10.579, 10.622, 9.34], [5.337, 9.968, 2.122], [5.374, 7.383, 6.092], [5.145, 3.16, 0.867], [7.367, 10.377, 6.496], [5.676, 4.219, 5.358], [2.867, 7.279, 5.7], [6.884, 2.741, 9.542], [4.083, 9.551, 10.033], [3.772, 9.381, 6.762], [2.476, 3.51, 10.532], [9.146, 2.213, 8.418], [6.495, 4.535, 7.577], [4.14, 7.375, 8.502], [8.667, 9.02, 8.497], [1.456, 4.325, 4.138], [7.394, 7.106, 0.177], [7.262, 1.424, 1.462], [7.645, 5.891, 3.883], [4.547, 3.722, 9.21], [4.367, 8.505, 3.955], [10.185, 5.766, 3.904], [2.158, 7.689, 10.075], [0.497, 1.539, 7.928], [0.942, 1.197, 4.218], [8.202, 9.232, 2.426], [6.638, 3.699, 2.857], [6.859, 1.746, 7.129], [5.917, 6.182, 2.005], [10.867, 9.279, 2.158], [2.512, 0.467, 6.227], [10.739, 7.914, 9.429], [3.957, 1.061, 10.665], [0.626, 6.056, 5.874], [9.202, 3.399, 3.655], [7.944, 3.732, 5.852], [5.343, 1.437, 2.909], [9.88, 2.069, 5.873], [9.287, 9.246, 0.058], [0.161, 4.256, 0.232], [3.364, 2.538, 4.258], [4.385, 0.369, 8.2], [1.24, 5.911, 8.454], [1.614, 2.625, 1.804]], "Si": [[3.607, 11.036, 9.604], [1.09, 7.489, 8.877], [8.614, 2.53, 4.91], [6.819, 0.731, 5.839], [0.648, 0.7, 9.31], [1.0, 5.026, 7.035], [0.667, 5.746, 4.25], [6.125, 4.116, 9.087], [8.907, 4.974, 3.34], [4.966, 8.215, 7.393], [3.741, 7.998, 9.997], [2.233, 8.646, 6.236], [10.35, 2.454, 7.355], [9.454, 9.825, 1.577], [1.147, 3.008, 0.324], [5.862, 6.386, 0.424], [6.109, 2.522, 1.955], [7.428, 9.931, 8.048], [7.62, 1.716, 8.553], [3.967, 9.624, 2.8], [1.922, 0.059, 4.723], [9.817, 9.234, 9.624], [4.0, 0.077, 6.684], [4.275, 7.219, 4.851], [4.295, 1.2, 4.075]]}}, "structure_relaxed_by_dft": {"cubic_cell_side_angstrom": 11.042, "positions_angstrom": {"Al": [[6.007, 5.128, 3.611], [1.661, 2.663, 3.509], [4.078, 2.768, 10.655], [1.224, 8.394, 2.516], [9.5, 4.354, 0.374]], "B": [[6.693, 4.112, 6.245], [8.63, 1.553, 1.142], [7.696, 5.953, 10.411]], "Mg": [[2.82, 4.539, 8.868], [7.747, 7.242, 2.218], [6.949, 10.864, 2.734], [3.628, 4.203, 5.278]], "N": [[6.379, 5.359, 10.184], [7.658, 1.185, 4.483], [3.24, 10.944, 3.652], [5.093, 0.605, 5.508]], "O": [[2.481, 4.353, 6.918], [1.331, 6.934, 3.382], [1.463, 9.511, 5.085], [0.611, 1.664, 10.565], [8.869, 5.296, 1.739], [2.055, 10.921, 9.226], [1.385, 8.418, 7.577], [9.36, 0.408, 1.467], [4.475, 7.134, 0.07], [8.866, 5.399, 10.143], [7.441, 0.157, 9.025], [10.874, 3.978, 7.37], [9.082, 2.67, 0.602], [6.07, 8.964, 8.171], [4.35, 5.781, 4.122], [2.722, 8.965, 1.944], [10.563, 10.578, 9.316], [5.349, 9.933, 2.129], [5.353, 7.352, 6.081], [5.137, 3.185, 0.872], [7.346, 10.351, 6.485], [5.658, 4.209, 5.363], [2.846, 7.253, 5.705], [6.866, 2.736, 9.529], [4.086, 9.527, 10.027], [3.753, 9.355, 6.759], [2.474, 3.493, 10.499], [9.128, 2.201, 8.4], [6.518, 4.535, 7.568], [4.107, 7.348, 8.498], [8.639, 8.986, 8.473], [1.451, 4.315, 4.135], [7.367, 7.107, 0.194], [7.256, 1.435, 1.455], [7.624, 5.88, 3.884], [4.54, 3.714, 9.178], [4.335, 8.49, 3.961], [10.161, 5.762, 3.871], [2.132, 7.691, 10.083], [0.503, 1.523, 7.906], [0.929, 1.198, 4.205], [8.198, 9.227, 2.435], [6.63, 3.686, 2.877], [6.843, 1.748, 7.106], [5.898, 6.153, 2.015], [10.865, 9.262, 2.124], [2.511, 0.476, 6.204], [10.69, 7.867, 9.43], [3.983, 1.065, 10.657], [0.612, 6.049, 5.858], [9.196, 3.387, 3.634], [7.937, 3.723, 5.826], [5.328, 1.427, 2.888], [9.87, 2.06, 5.855], [9.239, 9.234, 0.057], [0.168, 4.263, 0.23], [3.358, 2.529, 4.244], [4.39, 0.375, 8.183], [1.249, 5.899, 8.437], [1.617, 2.62, 1.799]], "Si": [[3.622, 11.013, 9.594], [1.074, 7.471, 8.876], [8.606, 2.517, 4.89], [6.804, 0.725, 5.819], [0.651, 0.687, 9.291], [0.998, 5.019, 7.017], [0.664, 5.74, 4.235], [6.117, 4.116, 9.069], [8.88, 4.961, 3.326], [4.939, 8.181, 7.386], [3.717, 7.978, 9.999], [2.207, 8.625, 6.232], [10.334, 2.445, 7.34], [9.443, 9.811, 1.569], [1.143, 3.004, 0.32], [5.845, 6.365, 0.433], [6.099, 2.523, 1.955], [7.399, 9.899, 8.035], [7.599, 1.71, 8.535], [3.962, 9.597, 2.784], [1.905, 0.054, 4.707], [9.783, 9.2, 9.603], [3.992, 0.072, 6.67], [4.246, 7.196, 4.844], [4.285, 1.184, 4.058]]}}, "run_times": ["melt and quench on the learned potential PET-MAD-S 1.6 (with VASP's single points, to correct its pressure), 6 runs (99 to 101 atoms): 6,330 to 10,276 s each on 4 vCPUs (AMD EPYC).", "r²SCAN+rVV10 relaxation in VASP, 6 runs (99 to 101 atoms): 267 to 481 s each on 16 vCPUs (AMD EPYC).", "r²SCAN response to a field in VASP, 4 runs (99 to 101 atoms): 1,280 to 1,515 s each on 16 vCPUs (AMD EPYC).", "r²SCAN response to a field in VASP (again, by damped steps, as the Born charges had missed their sum rule), 2 runs (99 to 101 atoms): 2,775 to 2,835 s each on 16 vCPUs (AMD EPYC).", "r²SCAN+rVV10 force constants in VASP, 4 runs (99 to 101 atoms): 654 to 792 s each on 16 vCPUs (AMD EPYC).", "r²SCAN+rVV10 elastic constants in VASP, 6 runs (99 to 101 atoms): 819 to 1,549 s each on 16 vCPUs (AMD EPYC).", "HSE06 levels in VASP, 4 runs (99 to 101 atoms): 111 to 176 s each on 16 vCPUs (AMD EPYC).", "r²SCAN optical spectrum in VASP, 4 runs (99 to 101 atoms): 425 to 658 s each on 16 vCPUs (AMD EPYC, Intel Xeon)."]}